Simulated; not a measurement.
{"formula": "Ba2Cd(BO3)2", "space_group": "C2/m", "property": "elastic stiffness", "method": {"name": "r²SCAN, from the stresses under strains of about 1% with the atoms relaxed, at 0 K", "program": "dft", "known_error": "In our tests of r²SCAN on semiconductors and insulators without moments, the bulk modulus was typically 6% from the measured one (167 crystals), and the shear modulus 4%, mostly too high (57)."}, "notes": ["The constants are the independent ones, in Voigt's notation, with x along a and y in the plane of a and b.", "The first three moduli are a polycrystal's, as Hill's means of Reuss's and Voigt's bounds, and they give the sound speeds and the Debye temperature. The hydrostatic bulk modulus is a single crystal's, in the limit of zero pressure. The minimum conductivity is Cahill's estimate of what vibrations alone would carry in the same solid fully disordered, at high temperature, and isn't the crystal's.", "An elastically stable crystal can still have unstable vibrations.", "The remaining notes are on the crystal's structure and ground state.", "The gap in r²SCAN is typically 20 to 30% too narrow, by our tests."], "structure": {"cell": {"a": 9.696, "b": 5.375, "c": 6.561, "beta": 118.63}, "sites": [["Ba", "4i", 0.2106, 0, 0.687], ["Cd", "2a", 0, 0, 0], ["B", "4i", 0.4396, 0, 0.241], ["O", "4i", 0.2816, 0, 0.1732], ["O", "8j", 0.0213, 0.278, 0.2741]], "relaxed_in": "r²SCAN", "starting_structure": "a calculated one from the Materials Project"}, "values": {"bulk_modulus_GPa": 88.4, "shear_modulus_GPa": 36.1, "young_modulus_GPa": 95.2, "poisson_ratio": 0.32, "elastically_stable": true, "elastic_constants_GPa": {"C11": 178, "C12": 77.3, "C13": 44.3, "C22": 216, "C23": 57.9, "C33": 102, "C44": 19.4, "C55": 26.6, "C66": 49.8, "C15": 11.3, "C25": 0.6, "C35": -0.7, "C46": 6.5}, "density_g_per_cm3": 5.58, "hydrostatic_bulk_modulus_GPa": 81.8, "bulk_modulus_bounds_GPa": [81.8, 94.9], "shear_modulus_bounds_GPa": [31.9, 40.2], "universal_anisotropy_index": 1.5, "bulk_over_shear_modulus": 2.45, "young_moduli_along_x_y_z_GPa": [139, 166, 82.5], "linear_compressibilities_along_x_y_z_per_TPa": [3.18, 1.46, 7.59], "longitudinal_sound_speed_km_per_s": 4.94, "transverse_sound_speed_km_per_s": 2.54, "mean_sound_speed_km_per_s": 2.85, "debye_temperature_K": 355, "minimum_lattice_thermal_conductivity_W_per_m_K": 0.98}, "ground_state": {"method": "r²SCAN", "program": "dft", "energy_above_hull_meV_per_atom": 0, "magnetic_order": "none"}, "run_times": {"this_property": ["r²SCAN relaxation in a fixed cell for the elastic constants, 9 runs (11 atoms, 120 k-points): from 8 s (5 steps) to 16 s (6 steps) on 16 vCPUs (AMD EPYC), summing to 1.8 min."]}}